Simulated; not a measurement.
{"formula": "PbS", "space_group": "Fm-3m", "property": "band gap under pressure", "method": {"name": "r²SCAN+rVV10, from cells of slightly less and more volume with the shape and atoms relaxed, at 0 K", "program": "dft", "known_error": "In our tests of r²SCAN on nine mostly stiff crystals without moments, the gap's dE/d ln V was on average 1.0 eV from the measured one and its dE/dP 7 meV per GPa, though a soft crystal's error per GPa can be many times that."}, "notes": ["The remaining notes are on the crystal's structure and ground state.", "The ground state's two gaps alone don't show whether spin–orbit coupling has inverted the bands.", "Without spin–orbit coupling, the gap in r²SCAN+rVV10 of a compound of Pb, Bi or Po can be far wider than the real one, as it is in PbTe and Bi₂Te₃.", "With spin–orbit coupling a gap in r²SCAN+rVV10 is usually too narrow, unless the bands are inverted, so it needn't be nearer the real one than the gap without."], "caution": "Some of these results are doubtful; see the notes after them.", "structure": {"cell": {"a": 5.941}, "sites": [["Pb", "4a", 0, 0, 0], ["S", "4b", 0.5, 0.5, 0.5]], "relaxed_in": "r²SCAN+rVV10", "starting_structure": "a calculated one from the Materials Project"}, "values": {"gap_slope_with_pressure_meV_per_GPa": -63.7, "gap_slope_with_log_volume_eV": 3.86, "least_direct_gap_slope_with_log_volume_eV": 3.86, "hydrostatic_bulk_modulus_GPa": 60.6}, "measured": ["The measured bulk modulus is 58.6 GPa (quoted by Schmitt, Treatise on Geophysics, 2015).", "Another published value of the bulk modulus is 51 GPa, by x-ray diffraction under pressure, on a powder (Knorr et al., arXiv:cond-mat/0210013, 2002).", "Crystals usually soften as they warm, so a modulus that is measured at room temperature tends to lie below the true one at 0 K.", "A bulk modulus that is fitted to volumes under pressure depends on how fast the fit lets it rise with pressure, and can be off by several per cent. At room temperature it also tends to lie below its value at 0 K.", "Measured: bulk modulus 58.6 GPa (galena, 298 K, adiabatic, from single-crystal constants).", "Measured: bulk modulus 52.9 GPa.", "Measured: pressure slope of the gap -91 meV/GPa (295 K, direct gap, optical absorption edge)."], "ground_state": {"method": "r²SCAN+rVV10", "program": "dft", "energy_above_hull_meV_per_atom": 0, "band_gap_eV": 0.58, "band_gap_with_spin_orbit_eV": 0.1, "magnetic_order": "none"}, "notes_on_the_results": {"notes": ["With 2% less and more volume (steps of 0.02 in ln V), and the shape and atoms relaxed, the pressure changes by +1.26 and −1.16 GPa, which is a bulk modulus of 60.6 GPa.", "The r²SCAN+rVV10 gap changes by −80 meV when squeezed and by +75 meV when stretched, so dE/d ln V is 3.86 eV and dE/dP is −63.7 meV per GPa.", "The gap stays direct, so the least direct gap has nearly the same slope.", "Spin–orbit coupling more than halves the gap in r²SCAN+rVV10, so these values, which leave it out, may be far off.", "The remaining notes are on the crystal's structure and ground state.", "The crystal's relaxation began in space group Pnma with 8 atoms in the primitive cell, and ended within 0.03 Å of the higher symmetry of space group Fm-3m."]}, "run_times": {"this_property": ["r²SCAN+rVV10 relaxation in a fixed cell, 3 runs (2 atoms, 9×9×9 k-mesh, 1 step): 6 s each on 4 vCPUs (AMD EPYC), summing to 18 s.", "r²SCAN+rVV10 single point with band energies, 3 runs (2 atoms, 432 k-points, bands at 33 k-points): 4 to 5 s each on 4 vCPUs (AMD EPYC), summing to 13 s.", "Together these used 2.1 vCPU-minutes."]}}